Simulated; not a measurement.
{"formula": "Li3B5O8(OH)2", "space_group": "P4_12_12", "property": "electric field gradients and quadrupole couplings", "method": {"name": "r²SCAN", "program": "dft", "known_error": "In our tests on 74 crystals, 83 quadrupole couplings of various elements lay typically 10% from the measured ones, and within 25% four times in five, though small ones can be far off."}, "notes": ["The gradients are for atoms at rest. Vzz is the tensor's principal value of largest size. A coupling is the size of eQVzz/h, for the isotope's tabulated quadrupole moment Q (Stone, IAEA, INDC(NDS)-0833, 2021). A site's number counts its element's sites in the structure's order.", "Our tests had no ²H. Where water or a CH₃, NH₃ or NH₄ group turns, a measured coupling is an average, and can be far smaller.", "The remaining notes are on the crystal's structure and ground state.", "The gap in r²SCAN is typically 20 to 30% too narrow, by our tests."], "caution": "Some of these results are doubtful; see the notes after them.", "values": {"sites": {"Li1": {"Vzz_1e21_V_per_m2": -0.11, "asymmetry": 0.07, "isotope": "7Li", "quadrupole_coupling_size_MHz": 0.106, "highest_NQR_line_MHz": 0.053}, "Li2": {"Vzz_1e21_V_per_m2": 0.125, "asymmetry": 0.9, "isotope": "7Li", "quadrupole_coupling_size_MHz": 0.121, "highest_NQR_line_MHz": 0.068}, "H": {"Vzz_1e21_V_per_m2": 3.78, "asymmetry": 0.09, "isotope": "2H", "quadrupole_coupling_size_MHz": 0.261, "highest_NQR_line_MHz": 0.202}, "B1": {"Vzz_1e21_V_per_m2": -0.53, "asymmetry": 0.11, "Vzz_axis": "at right angles to c", "isotope": "11B", "quadrupole_coupling_size_MHz": 0.516, "highest_NQR_line_MHz": 0.259}, "B2": {"Vzz_1e21_V_per_m2": 2.53, "asymmetry": 0.22, "Vzz_axis": "at 89° to its shortest bond (to O)", "isotope": "11B", "quadrupole_coupling_size_MHz": 2.48, "highest_NQR_line_MHz": 1.25}, "B3": {"Vzz_1e21_V_per_m2": 0.191, "asymmetry": 0.78, "Vzz_axis": "towards a neighbouring O", "isotope": "11B", "quadrupole_coupling_size_MHz": 0.187, "highest_NQR_line_MHz": 0.103}, "O1": {"Vzz_1e21_V_per_m2": 12.0, "asymmetry": 0.85, "isotope": "17O", "quadrupole_coupling_size_MHz": 7.41, "highest_NQR_line_MHz": 2.01}, "O2": {"Vzz_1e21_V_per_m2": 8.05, "asymmetry": 0.35, "isotope": "17O", "quadrupole_coupling_size_MHz": 4.98, "highest_NQR_line_MHz": 1.46}, "O3": {"Vzz_1e21_V_per_m2": 9.01, "asymmetry": 0.7, "isotope": "17O", "quadrupole_coupling_size_MHz": 5.57, "highest_NQR_line_MHz": 1.55}, "O4": {"Vzz_1e21_V_per_m2": 8.11, "asymmetry": 0.45, "isotope": "17O", "quadrupole_coupling_size_MHz": 5.02, "highest_NQR_line_MHz": 1.45}, "O5": {"Vzz_1e21_V_per_m2": 7.61, "asymmetry": 0.42, "isotope": "17O", "quadrupole_coupling_size_MHz": 4.71, "highest_NQR_line_MHz": 1.37}}}, "structure": {"cell": {"a": 6.823, "c": 14.522}, "sites": [["Li", "4a", 0.195, 0.195, 0], ["Li", "8b", 0.1359, 0.8492, 0.843], ["H", "8b", 0.0085, 0.4057, 0.2353], ["B", "4a", 0.9378, 0.9378, 0], ["B", "8b", 0.0069, 0.7468, 0.1434], ["B", "8b", 0.24, 0.2512, 0.7725], ["O", "8b", 0.0387, 0.2665, 0.2382], ["O", "8b", 0.05, 0.3083, 0.7295], ["O", "8b", 0.0951, 0.8547, 0.5197], ["O", "8b", 0.1266, 0.1759, 0.5822], ["O", "8b", 0.1983, 0.7217, 0.1207]], "relaxed_in": "r²SCAN", "starting_structure": "a measured one from the Crystallography Open Database"}, "ground_state": {"method": "r²SCAN", "program": "dft", "energy_above_hull_meV_per_atom": 0, "magnetic_order": "none"}, "notes_on_the_results": {"notes": ["By Löwdin's projections, B1's p orbital along the axis of Vzz holds 0.59 electrons, and the two across it 0.59 each on average; B2's p orbital along the axis of Vzz holds 0.55 electrons, and the two across it 0.63 each on average; B3's p orbital along the axis of Vzz holds 0.58 electrons, and the two across it 0.58 each on average. These counts move charge from anions to cations, so they compare only between sites with like neighbours, and to about 0.03 electron. In our tests an imbalance of under 0.2 electron followed the gradient poorly.", "Where the asymmetry is near 1, Vzz's sign and axis say little."]}, "run_times": {"this_property": ["r²SCAN single point with electric field gradients (80 atoms, 64 k-points): 20 s on 16 vCPUs (AMD EPYC).", "r²SCAN single point (80 atoms, 64 k-points): 41 s on 16 vCPUs (AMD EPYC).", "Together these used 16 vCPU-minutes."]}}